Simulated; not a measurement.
{"formula": "Cs2Zr(AsO4)2", "space_group": "P-3", "property": "band gap", "method": {"name": "HSE06, without phonons or spin–orbit coupling, but for the values that name the coupling", "program": "dft"}, "notes": ["HSE06's band edges were sought on its k-mesh, at points where the ground state's bands lie at or near their edges, and where its own levels pointed to a narrower gap. So a place that symmetry doesn't fix is usually taken from those bands, and is only rough.", "Coordinates of k are in the reciprocal axes of the conventional cell."], "values": {"band_gap_eV": 6.09, "gap_type": "indirect, but nearly direct", "valence_top_at": "near k = (0.67, −0.33, 0.36)", "conduction_bottom_at": "Γ", "least_direct_gap_eV": 6.1, "least_direct_gap_at": "Γ", "band_gap_with_spin_orbit_eV": 6.09}, "structure": {"cell": {"a": 5.496, "c": 9.89}, "sites": [["Cs", "2d", "1/3", "2/3", 0.3512], ["Zr", "1a", 0, 0, 0], ["As", "2d", "1/3", "2/3", 0.8222], ["O", "2d", "1/3", "2/3", 0.654], ["O", "6g", 0.0886, 0.3449, 0.8784]], "relaxed_in": "r²SCAN", "starting_structure": "a guess, made by putting other elements into another crystal's structure, and relaxing or resizing it with learned potentials"}, "ground_state": {"method": "r²SCAN", "program": "dft", "energy_above_hull_meV_per_atom": 0, "band_gap_eV": 4.99, "magnetic_order": "none"}, "notes_on_the_results": {"notes": ["Spin–orbit coupling doesn't change the gap in r²SCAN on this structure, and so is taken not to change HSE06's."], "on_the_method": {"known_error": "In our tests on 19 crystals other than halides to which it gave over 6 eV, HSE06 missed the measured gap, mostly an edge of absorption, by 0.65 eV on average, and was usually too narrow."}}, "run_times": {"this_property": ["HSE06 single point with band energies (13 atoms, 32 k-points, bands at 3 k-points): 23 s on 16 vCPUs (Intel Xeon).", "r²SCAN+SOC single point with band energies (13 atoms, 48 k-points, with a search for the band edges over many further k-points): 12 s on 16 vCPUs (Intel Xeon).", "Together these used 9.3 vCPU-minutes.", "Of these, the runs added for a study of the band edges with spin–orbit coupling (methods run: r²SCAN+SOC) used 3.2 vCPU-minutes.", "A calculation may also rest on runs that weren't added for it."]}}